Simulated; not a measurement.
{"formula": "SrLaPd2Ge4", "space_group": "Amm2", "property": "Bader charges", "method": {"name": "r²SCAN, with Bader's analysis of the density", "program": "our DFT code", "known_error": "In our tests on over 100 crystals, our DFT code's and VASP's mean charges of an element differed by 0.01 e in the median, and by about 0.3 e at most, in perchlorates, where our DFT code's match a calculation with all the electrons."}, "notes": ["Sites are numbered by element in the order of the structure's list, and are given only where an element's atoms differ by 0.05 e or more.", "A Bader charge is not an oxidation state: in a salt it's usually smaller, and in an alloy it also counts how the atoms share the space.", "Our own script averages the atoms' charges, and gives any maximum of the density on a bond between two like atoms of a non-metal or metalloid to those atoms.", "Electrons between the atoms, as in an electride, count as an atom's unless the density has a maximum there."], "structure": {"cell": {"a": 4.312, "b": 4.456, "c": 17.852}, "sites": [["Sr", "2a", 0, 0, 0], ["La", "2b", 0.5, 0, 0.2154], ["Pd", "2a", 0, 0, 0.783], ["Pd", "2b", 0.5, 0, 0.427], ["Ge", "2a", 0, 0, 0.3551], ["Ge", "2a", 0, 0, 0.6454], ["Ge", "2b", 0.5, 0, 0.5681], ["Ge", "2b", 0.5, 0, 0.8562]], "relaxed_in": "r²SCAN", "starting_structure": "a calculated one from the Open Quantum Materials Database"}, "values": {"mean_charges_e": {"Sr": 1.4, "La": 1.57, "Pd": -0.82, "Ge": -0.33}, "charges_of_unlike_sites_e": {"Pd1": -0.85, "Pd2": -0.78, "Ge1": -0.01, "Ge2": -0.64, "Ge3": -0.67, "Ge4": -0.01}, "mean_basin_volumes_Å3": {"Sr": 18.7, "La": 22.8, "Pd": 21.0, "Ge": 22.0}}, "ground_state": {"method": "r²SCAN", "program": "our DFT code", "energy_above_hull_meV_per_atom": 22, "magnetic_order": "none"}, "run_times": {"this_property": ["Our DFT code, r²SCAN single point with Bader charges (8 atoms, 512 k-points): 49 s on 4 vCPUs (AMD EPYC)."]}}